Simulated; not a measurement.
{"material": "amorphous As₁₆Ge₁₄Se₇₀", "nominal_atomic_percent": {"As": 16.0, "Ge": 14.0, "Se": 70.0}, "how_its_cells_were_made": "A learned potential (a NEP) cooled 6 melts of about 100 atoms (starting temperature 1200 K) at 0.7 K/ps, under 0.3 GPa, and another, PET-MAD, annealed them. VASP, in r²SCAN+rVV10 without spin, then relaxed each glass's atoms and volume at 0 K. The melts were cooled under a load, which was chosen to bring six trial glasses near their measured densities. So fast a quench leaves more disorder than a real glass has, and the composition may really crystallise or unmix.", "cell": "Number 2 of 6. One cell's values scatter about the glass's.", "atoms_in_the_cell": {"As": 16, "Ge": 14, "Se": 70}, "structure": {"method": "A learned potential's quench, last relaxed in r²SCAN+rVV10 by our DFT code.", "cubic_cell_side_angstrom": 14.467, "positions_angstrom": {"As": [[5.65, 4.92, 4.99], [13.12, 0.63, 3.74], [0.26, 6.11, 10.86], [0.54, 13.4, 5.71], [11.5, 3.56, 13.04], [3.08, 5.04, 0.69], [0.61, 0.97, 7.13], [3.49, 2.83, 7.81], [8.63, 4.35, 10.11], [2.12, 5.65, 9.27], [2.16, 10.6, 3.97], [7.96, 13.5, 11.27], [2.46, 12.93, 12.76], [11.36, 0.59, 11.08], [14.44, 8.31, 5.86], [2.74, 5.86, 6.04]], "Ge": [[0.01, 11.86, 1.46], [10.84, 2.89, 4.45], [11.43, 6.91, 1.04], [8.52, 10.42, 11.91], [8.88, 7.03, 12.95], [8.4, 11.76, 4.95], [4.23, 1.21, 0.13], [9.76, 9.52, 2.87], [3.38, 7.5, 12.08], [0.54, 12.64, 9.44], [7.45, 6.19, 7.79], [7.88, 0.89, 5.1], [5.75, 1.99, 3.26], [14.32, 4.78, 0.3]], "Se": [[13.16, 6.66, 13.88], [7.57, 8.95, 13.47], [6.87, 8.18, 8.99], [2.73, 12.93, 10.36], [7.51, 8.69, 2.63], [7.19, 11.47, 10.21], [10.07, 1.57, 12.92], [11.27, 9.28, 1.07], [13.16, 7.01, 9.24], [1.69, 3.28, 9.37], [1.68, 4.34, 13.31], [2.29, 8.93, 5.79], [2.94, 0.51, 7.55], [7.65, 0.64, 2.7], [9.69, 5.88, 8.55], [3.32, 9.17, 9.2], [9.8, 11.88, 3.06], [6.44, 0.49, 9.09], [3.57, 1.65, 2.36], [8.98, 2.8, 5.95], [4.86, 1.06, 10.6], [13.42, 11.31, 10.6], [4.92, 12.67, 12.75], [10.92, 7.66, 11.91], [1.16, 5.36, 2.18], [1.05, 11.71, 7.3], [12.83, 2.95, 0.52], [14.32, 10.33, 3.3], [5.65, 13.74, 0.22], [10.07, 9.33, 10.49], [14.05, 8.9, 8.24], [12.97, 2.77, 5.32], [13.96, 0.24, 9.1], [6.62, 4.18, 2.93], [6.51, 10.75, 2.19], [3.03, 10.32, 0.56], [12.64, 13.38, 5.38], [7.35, 5.8, 11.64], [4.38, 9.51, 11.27], [14.23, 10.56, 13.93], [3.23, 9.0, 2.53], [10.76, 1.85, 9.16], [6.08, 11.59, 4.33], [13.43, 12.44, 12.69], [9.38, 5.81, 0.48], [8.99, 9.83, 6.26], [6.69, 4.09, 8.66], [10.66, 8.78, 4.97], [4.0, 5.63, 10.78], [10.2, 5.11, 3.88], [7.11, 6.75, 5.52], [8.78, 13.59, 6.38], [9.89, 13.53, 9.85], [3.89, 6.17, 3.9], [5.59, 1.34, 5.53], [2.52, 3.45, 5.71], [13.28, 2.93, 11.52], [9.0, 12.33, 13.2], [4.08, 7.18, 14.32], [10.87, 1.02, 2.96], [5.23, 9.23, 7.73], [2.35, 0.86, 13.22], [12.2, 6.12, 3.15], [6.49, 2.08, 12.01], [12.98, 13.56, 1.29], [2.42, 12.4, 1.46], [0.35, 5.94, 5.85], [5.39, 3.15, 13.8], [1.12, 8.15, 11.71], [12.31, 3.72, 9.54]]}}, "density": {"method": "The volume that VASP's r²SCAN+rVV10 gave after the learned potential's quench.", "known_error": "It was about 4% under the measured density in 32 chalcogenide glasses and films.", "g_per_cm3": 4.25}, "thermal_conductivity": {"method": "Calculated by the harmonic theory of Allen and Feldman, in r²SCAN+rVV10 without spin, by our plane-wave PAW DFT code. That relaxed the cell's atoms again at its volume, to 0.003 eV/Å, and found its force constants by perturbation theory, at 300 eV and Γ. They were interpolated to 4×4×4 wavevectors. The long-ranged forces of the Born charges are left out in this cell, where the filled and empty levels at that k-point, which may be a defect's, lie within 0.5 eV, and the levels there are smeared by 0.05 eV. A mode's diffusivity sums its couplings to the others by the heat flux, and we gave that sum's delta function a Gaussian's standard deviation of 0.38 meV, which is four spacings of the lower half of the modes. The modes have Bose–Einstein statistics, and the structure is frozen at every temperature. Anharmonicity, the long free paths of sound waves, any electrons' heat and a film's interfaces are left out.", "known_error": "It usually reads low, and it failed its check on changes. For about 35 chalcogenide glasses and films at room temperature, it gave a median of about 0.75 of the measured value, and 0.6 to 1.15 for eight in ten. Most bulk selenides read about 0.7, as did Ge₂Sb₂Te₅, the best-measured film, while one laboratory's films and two Te-rich glasses mostly read high. It followed the changes among bulk Ge–Ga–Se glasses, but among like tellurides it did worse than assuming none. Other temperatures are unchecked, and many such glasses soften or crystallise below 600 K.", "at_300_k_w_per_m_k": 0.127, "along_x_y_and_z_at_300_k_w_per_m_k": [0.109, 0.138, 0.133], "by_temperature_w_per_m_k": {"100 K": 0.116, "150 K": 0.122, "200 K": 0.124, "250 K": 0.126, "300 K": 0.127, "400 K": 0.127, "500 K": 0.128, "600 K": 0.128}}, "run_times": ["r²SCAN+rVV10 relaxation, perturbation theory and Allen–Feldman sums in our DFT code (100 atoms): 1,032 s on 16 vCPUs (AMD EPYC)."]}